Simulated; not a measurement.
{"formula": "Ca2Sb3", "space_group": "Pnna", "property": "Mössbauer parameters", "of": {"nucleus": "121Sb"}, "method": {"name": "r²SCAN+rVV10", "program": "dft", "known_error": "In our tests its isomer shifts missed 16 measured ones by 0.5 mm/s on average, and its quadrupole couplings missed 83 measured ones of various elements, three of them Sb's, by 10% in the median."}, "notes": ["The parameters are for atoms at rest. Velocities are for the γ ray of 37.13 keV. The coupling is eQVzz, for the ground level's tabulated quadrupole moment Q of −543 mb (Stone, IAEA, INDC(NDS)-0833, 2021). A site's number counts its element's sites in the structure's order.", "The isomer shift is against InSb, from the density at the nucleus by a straight line that is fitted to the measured shifts of 16 sites. In our tests that line put InSb itself at +0.47 mm/s, and not at zero. How well it ranks similar crystals hasn't been tested.", "Spin–orbit coupling is left out, which can move the gradients at and beside Sb. In our tests it moved some heavy elements' by next to nothing, and Bi's in Bi₂Se₃ by over half."], "structure": {"cell": {"a": 14.552, "b": 6.433, "c": 6.232}, "sites": [["Ca", "4c", 0.25, 0, 0.0627], ["Ca", "4d", -0.0006, 0.25, 0.25], ["Sb", "4d", 0.4248, 0.25, 0.25], ["Sb", "8e", 0.1549, 0.0668, 0.5804]], "relaxed_in": "r²SCAN+rVV10", "starting_structure": "a guess, made by putting other elements into another crystal's structure, and relaxing or resizing it with learned potentials"}, "values": {"sites": {"Sb1": {"isomer_shift_mm_per_s": -0.41, "quadrupole_coupling_mm_per_s": -16.42, "Vzz_1e21_V_per_m2": 37.4, "asymmetry": 0.51, "Vzz_axis": "at 22° to its shortest bond (to Sb)"}, "Sb2": {"isomer_shift_mm_per_s": -1.24, "quadrupole_coupling_mm_per_s": 19.07, "Vzz_1e21_V_per_m2": -43.5, "asymmetry": 0.34, "Vzz_axis": "at 88° to its shortest bond (to Sb)"}}, "mean_isomer_shift_mm_per_s": -0.96}, "ground_state": {"method": "r²SCAN+rVV10", "program": "dft", "energy_above_hull_meV_per_atom": 0, "magnetic_order": "none"}, "notes_on_the_results": {"notes": ["By Löwdin's projections, Sb1's valence shell holds 1.67 s and 3.83 p electrons, of which the p orbital along the axis of Vzz holds 0.99 electrons, and the two across it 1.42 each on average; Sb2's valence shell holds 1.68 s and 3.56 p electrons, of which the p orbital along the axis of Vzz holds 1.52 electrons, and the two across it 1.02 each on average. These counts move charge from anions to cations, so they compare only between sites with like neighbours, and to about 0.03 electron. In our tests such counts followed large changes of a gradient, but not always those of about 10%. In a few test crystals an s electron was worth about −19 mm/s of shift, and a p electron +1."]}, "run_times": {"this_property": ["r²SCAN+rVV10 single point with electric field gradients, 2 runs (20 atoms): 15 s (168 k-points) and 33 s (300 k-points) on 16 vCPUs.", "r²SCAN+rVV10 single point (20 atoms, 168 k-points): 27 s on 16 vCPUs (AMD EPYC).", "Together these used 20 vCPU-minutes."]}}